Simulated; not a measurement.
{"formula": "Sr2CuO2IBr", "space_group": "I4mm", "property": "relaxed structure and formation energy", "method": {"name": "r²SCAN+rVV10", "program": "dft", "known_error": "On layered crystals in our tests, it missed measured formation enthalpies by 0.08 eV per atom and volumes by 1.9% on average. Its competing phases and elements may have used any of our builds. Put on one zero, their energies agreed within 0.13 meV per atom in nine of ten, but about one magnetic run in fifty ended in another state."}, "notes": ["A learned potential took the relaxation's first steps, and DFT finished it. No distortion of lower symmetry was looked for, except any that an order of spins or orbitals brings, so the crystal may be unstable against one.", "The values with spin–orbit coupling rest on a further run, with no atom moved and the spins started along c. All the others leave it out.", "The hull is built from a list of measured and predicted phases of these elements, in the same method. Most of those were relaxed by a learned potential and then loosely by DFT, which in a few left the potential's cell as it was.", "In our tests the cohesive energies of 22 transition metals missed by 0.4 eV per atom on average, and a compound carries its elements' errors in proportion.", "A label such as Sr1 counts that element's sites, in the structure's order.", "Our list of phases has no other structure of this formula, so none was compared.", "Its gap is called direct or indirect in the zone of the magnetic cell, which is twice as large as the crystal's primitive cell and folds its bands.", "Without a U, the gap in r²SCAN+rVV10 of a compound with moments on an open d shell can be several times too narrow.", "r²SCAN+rVV10 can choose the wrong magnetic order, or give one to a crystal that really has none."], "values": {"formation_energy_eV_per_atom": -2.117, "energy_above_hull_meV_per_atom": 3, "cohesive_energy_eV_per_atom": 4.5, "band_gap_eV": 0.56, "gap_is_direct": false, "least_direct_gap_eV": 1.01, "density_g_per_cm3": 5.34, "volume_Å3_per_atom": 21.21, "magnetic_order": "antiferromagnetic", "kind_of_order_is_decided_in_this_method": true, "net_moment_μB_per_formula_unit": 0.0, "formation_energy_with_spin_orbit_eV_per_atom": -2.113, "band_gap_with_spin_orbit_eV": 0.56, "dimensions_of_bonding": 2, "is_polar": true, "nearest_neighbours_Å": {"Cu–O": 2.0, "Sr–O": 2.58, "Cu–Br": 3.04, "Sr–I": 3.33}, "neighbours": {"Sr1": "4 O at 2.58 Å, 4 Cu at 3.26 Å, 1 Sr at 3.31 Å and 4 I at 3.33 Å [SrO₄I₄ square antiprism]", "Sr2": "4 O at 2.61 Å, 4 Br at 3.13 Å, 4 Cu at 3.28 Å, 5 Sr (1 at 3.31 and 4 at 3.99 Å) and 1 I at 4.23 Å", "Cu": "4 O at 2.00 Å, 1 Br at 3.04 Å, 8 Sr (4 at 3.26 and 4 at 3.28 Å) and 1 I at 3.41 Å [CuO₄BrI octahedron, uneven bonds]", "O": "2 Cu at 2.00 Å (180° apart) and 4 Sr (2 at 2.58 and 2 at 2.61 Å)", "I": "5 Sr (4 at 3.33 and 1 at 4.23 Å) and 1 Cu at 3.41 Å", "Br": "1 Cu at 3.04 Å and 4 Sr at 3.13 Å"}, "shortest_distances_of_other_pairs_Å": {"Cu–Cu": 3.99}, "lowest_mixture_of_other_formulas": [{"formula": "Sr2CuO2Br2", "space_group": "I4/mmm", "share_of_atoms": 0.5, "formation_energy_eV_per_atom": -2.233, "structure_is_from": "the Materials Project"}, {"formula": "Sr2CuO2I2", "space_group": "I4/mmm", "share_of_atoms": 0.5, "formation_energy_eV_per_atom": -2.007, "structure_is_from": "the Materials Project"}], "energy_above_that_mixture_meV_per_atom": 3}, "structure": {"cell": {"a": 3.993, "c": 18.622}, "sites": [["Sr", "2a", 0, 0, 0], ["Sr", "2a", 0, 0, 0.178], ["Cu", "2a", 0, 0, 0.5878], ["O", "4b", 0, 0.5, 0.0878], ["I", "2a", 0, 0, 0.4049], ["Br", "2a", 0, 0, 0.751]], "relaxed_in": "r²SCAN+rVV10", "before_relaxation": {"source": "a calculated one from the Open Quantum Materials Database", "space_group": "I4mm", "cell": {"a": 4.012, "c": 19.317}, "sites": [["Sr", "2a", 0, 0, 0], ["Sr", "2a", 0, 0, 0.1741], ["Cu", "2a", 0, 0, 0.5866], ["O", "4b", 0, 0.5, 0.0865], ["I", "2a", 0, 0, 0.4076], ["Br", "2a", 0, 0, 0.7468]]}}, "notes_on_the_results": {"notes": ["Through its 4 O and 4 I, Sr1 shares faces with 5 Sr and 4 Cu, and corners with 12 Sr. Through its 4 O, 1 I and 4 Br, Sr2 shares faces with 5 Sr and 4 Cu, and corners with 12 Sr and 1 Cu. Through its 4 O, 1 I and 1 Br, Cu shares faces with 8 Sr, and corners with 1 Sr and 4 Cu (Cu–O–Cu 180°).", "The strongest bonds, judged by their lengths, form layers, and the shortest contact between those is I–Br at 4.02 Å.", "The formation energy is relative to fcc Sr (ferromagnetic in r²SCAN+rVV10, unlike the real metal; the moments lower that metal by about 8 meV per Sr atom), fcc Cu, O₂ molecules, solid I₂ and solid Br₂."]}, "run_times": {"relaxation_and_ground_state": ["The learned potential PET-MAD, first guess at the structure, which DFT may not use (7 atoms): 15 s on 4 vCPUs (AMD EPYC).", "r²SCAN+rVV10 single point, 8 runs: from 13 s (7 atoms, 128 k-points, light settings) to 30 s (14 atoms, 64 k-points, spin-polarised, light settings) on 4 vCPUs (Intel Xeon), summing to 2.7 min.", "r²SCAN+rVV10 single point (14 atoms, 100 k-points, spin-polarised, light settings): 30 s on 16 vCPUs (Intel Xeon).", "r²SCAN+rVV10 relaxation, 10 runs (spin-polarised): from 13 s (7 atoms, 256 k-points, 7 steps) to 59 s (14 atoms, 128 k-points, 4 steps) on 16 vCPUs, summing to 5.4 min.", "r²SCAN+rVV10 single point with band energies, 3 runs (14 atoms, spin-polarised): from 14 s (128 k-points, bands at 31 k-points) to 71 s (128 k-points, bands at 99 k-points) on 16 vCPUs, summing to 1.8 min.", "r²SCAN+rVV10+SOC single point with band energies (14 atoms, 48 k-points, bands at 12 k-points): 47 s on 16 vCPUs (Intel Xeon).", "Together these used 2.5 vCPU-hours."]}}